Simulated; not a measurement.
{"title": "an adsorbed ReO₃ taking F from the terrace, and leaving as ReO₃F, on Re(0001) with 4 F on the cell's terrace", "sort": "a metal adatom's uptake of a ligand, and its desorption", "process": "chemical etching, by neutral molecules or atoms in a vacuum, with no ions, light or solvent", "equation": "*ReO₃ + *F → ReO₃F(g)", "notation": "A star marks an atom or group that is bound to the metal, and (g) one molecule in the gas. The adatom is written with every ligand that touches it, whether or not that also touches the terrace.", "surface": "Re(0001), with one Re adatom as *ReO₃, and 4 further F on the terrace in each cell (3.8 per nm²). A learned potential relaxed 240 arrangements, and DFT 3 of the lowest that have just those ligands on the adatom, a further F near it and a whole terrace. The lowest that kept those ligands and the terrace in DFT is used, and another form may be lower.", "series": [{"series": "A metal's adatom takes a ligand from the terrace and desorbs (the element that it takes: F; the atoms of that element that it already has: 0; its other ligands, which are O atoms: 3; the atoms of that element on the cell's terrace: 4)", "what_changes": "the metal and its face", "here": "Re on Re(0001)"}, {"series": "A metal's adatom takes a ligand from the terrace and desorbs (the metal and its face: Re on Re(0001); the atoms of that element that it already has: 0; its other ligands, which are O atoms: 3; the atoms of that element on the cell's terrace: 4)", "what_changes": "the element that it takes", "here": "F"}, {"series": "A metal's adatom takes a ligand from the terrace and desorbs (the metal and its face: Re on Re(0001); the element that it takes: F; the atoms of that element that it already has: 0; its other ligands, which are O atoms: 3)", "what_changes": "the atoms of that element on the cell's terrace", "here": 4}], "method": {"slab": "The slab was cut from the bulk crystal, with 4 atomic layers. The lowest 2 are held at the bulk's places. For this record DFT relaxed all but the 32 held atoms of the slab's 72 (Re₆₅O₃F₄), in a periodic cell of 11.01 by 11.01 Å at 120° (1.05 nm²) that is 22.5 Å high.", "dft": "Plane-wave PAW DFT, with a cutoff of 570 eV (around which the plane waves fade out), a 3×3 mesh of k-points centred on Γ, Gaussian smearing of 0.2 eV and a dipole correction. Each gas is one molecule in a box, at the same cutoff. Structures were converged on r²SCAN+rVV10's own forces, to 0.03 eV/Å unless a doubt says otherwise, by our optimiser, in which a learned potential only chooses the next point. Each energy is then a single point with a search for lower electronic states, magnetic ones included. The values in rev-vdW-DF2 and RPBE are such single points on r²SCAN+rVV10's structures, and not those methods' own minima or saddles. RPBE has no dispersion term, so can put a state that dispersion binds, as it does a large adsorbed molecule, far too high.", "search": "Paths were searched with the potential PET-MAD (PET-MAD-S 1.6, learned from r²SCAN without spin), with D3(BJ) added. From 4 choices of reacting atoms it relaxed 404 poses with the bonds half made, tried to climb from 51 of them to saddles, and drove the bonds from 40 other starts, and found 73 paths, repeats included. The choices were of these sorts: with F pulled along the terrace; with F pulled off the terrace. 2 of the lowest paths were then tried in DFT. The record gives the lowest, preferring those without side reactions. Each saddle has a negative curvature in DFT, and was followed down on both sides. A lower path, or another reaction altogether, may exist. Beside those counts, a second search from 71 new starts, with another learned potential, offered DFT two further paths.", "zero_point_terms": "They are harmonic, from the vibrations of 9 atoms at and around the reacting bonds, with all the others held.", "warnings": "The optimiser's points go through the program's interface for dynamics, which can warn of a trajectory's energy whenever the search jumps to an unrelated structure. A real change of electronic state at a given structure shows against its single point, and is then listed as a doubt."}, "known_errors": ["This sort of step hasn't been checked against measurements. In a related check of 14 measured bonds of H, O, Cl and I atoms to metals, r²SCAN+rVV10 overbound by a mean 12% (28% in the four with a halogen), where RPBE erred by 5%.", "In 25 such steps whose site and path were searched again, from other seeds and harder, the barrier moved by a mean 0.09 eV (16%). It fell by 0.1 to 0.2 eV in four, and rose by 0.1 to 0.5 eV in six. ", "Energies are electronic ones, extrapolated to no smearing, with no zero-point, thermal or entropy terms and no spin–orbit coupling. They hold for this slab and coverage, and the slab's size wasn't varied for this case.", "The adatom stands for one that a step edge, an ion or earlier etching has supplied, and the cost of making it isn't included. Real metals often etch through a thicker reacted layer, or as dimers and trimers, which weren't calculated."], "doubts": ["Some of these results are doubtful; see the notes after them."], "reacting_bonds": {"mechanism_searched": "The adatom binds one more F, which may also stay bound to the terrace. The path ends at the adsorbed ReO₃F, if that has a minimum, and the desorption is then given only as an energy.", "bonds_to_form": ["Re65–F69"], "bonds_free_to_break_or_stay": ["Re56–F69", "Re60–F69"]}, "outcome": "One saddle was found on the path. After that the atoms had to be dragged into the product's bonding, and fell out of it when they were let go, so the path's end is no minimum. The path's end lies 3.05 eV above the saddle, so the whole step needs more than its barrier. The step's largest rise is from the surface before the step to the products apart. The barrier counts from before a move of 1.2 Å to the path's start, whose own saddle wasn't located.", "values": [{"quantity": "barrier, for a part of the step", "definition": "The energy of the saddle less that of the surface before the step. The path itself starts 0.14 eV above the latter, and no barrier between those two was calculated.", "eV": {"r²SCAN+rVV10": 0.56, "rev-vdW-DF2": 0.45, "RPBE": 0.49}, "agreement": "The slab's 2 methods with dispersion span 0.11 eV, or 20% of r²SCAN+rVV10's value.", "zero_point_term_to_add_eV": {"r²SCAN+rVV10": -0.02}}, {"quantity": "largest rise", "definition": "Each method's own largest rise from one state to a later one, between the reactants and the products, among the states that it calculated. In r²SCAN+rVV10 it's from the surface before the step to the products apart.", "eV": {"r²SCAN+rVV10": 3.62, "rev-vdW-DF2": 2.98, "RPBE": 1.55}, "agreement": "The slab's 2 methods with dispersion span 0.64 eV, or 18% of r²SCAN+rVV10's value.", "zero_point_term_to_add_eV": {"r²SCAN+rVV10": 0.01}}, {"quantity": "reaction energy", "definition": "The energy of the products apart less that of the surface before the step. It's negative where the step releases energy. The surface after is the lowest of 3 relaxed forms.", "eV": {"r²SCAN+rVV10": 3.62, "rev-vdW-DF2": 2.98, "RPBE": 1.55}, "agreement": "The slab's 2 methods with dispersion agree on the sign, and span 0.64 eV, or 18% of r²SCAN+rVV10's value. RPBE, without dispersion, has the same sign as r²SCAN+rVV10.", "zero_point_term_to_add_eV": {"r²SCAN+rVV10": 0.01}}, {"quantity": "reaction energy to the lowest adsorbed product found", "definition": "The energy of the lowest adsorbed product of a separate search, to which no path was calculated, less that of the surface before the step. In it the adatom is on 3 terrace atoms, and has O at 1.82 Å (on 1 terrace atom), O at 1.82 Å (on 1 terrace atom), O at 1.82 Å (on 1 terrace atom) and F at 1.91 Å (clear of the terrace).", "eV": {"r²SCAN+rVV10": 0.44, "rev-vdW-DF2": 0.32, "RPBE": 0.2}, "agreement": "The slab's 2 methods with dispersion agree on the sign, and span 0.12 eV, or 27% of r²SCAN+rVV10's value. RPBE, without dispersion, has the same sign as r²SCAN+rVV10."}, {"quantity": "desorption energy from the lowest adsorbed product found", "definition": "The energy of the products apart less that of this adsorbed product. No barrier to it was searched for.", "eV": {"r²SCAN+rVV10": 3.18, "rev-vdW-DF2": 2.66, "RPBE": 1.36}, "agreement": "The slab's 2 methods with dispersion agree on the sign, and span 0.52 eV, or 16% of r²SCAN+rVV10's value. RPBE, without dispersion, has the same sign as r²SCAN+rVV10."}], "notes": ["Where two minima follow each other on the path, the saddle between them wasn't located. They can differ in conformation or in bonding.", "In the surface after the step the other adsorbed F atoms are in the lowest arrangement that was relaxed for this record, so the energies to the gas include their rearranging.", "No rate is given, since the barrier or the vibrations that were calculated don't support one."], "states": {"about": "All of these are r²SCAN+rVV10's, unless a key names another method. An atom's number is its place in the cell, and a bonded neighbour is any atom within about 1.3 times the sum of the covalent radii, which at a saddle can be a mere contact. Energies count from the surface before the step, with any arriving gas far away. An imaginary wavenumber is from DFT's curvature along a direction that the optimiser's model gave, so its size is a lower limit. Where a molecule has no bound empty level, its LUMO is a state of its box. A d band's centre is taken from 10 eV below the Fermi level to 5 eV above. The dipole is the whole cell's, and is positive where its positive end is on top.", "in_order": [{"state": "the surface before the step", "is": "a minimum", "energy_eV": 0.0, "lengths_Å": {"Re65–F69": 4.17, "Re56–F69": 2.23, "Re60–F69": 2.19}, "bonded_neighbours_Å": {"Re56": "F69 2.23, 9 Re at 2.61 to 2.86", "Re60": "F70 2.18, F69 2.19, 9 Re at 2.61 to 2.90", "Re65": "O66 1.70, O67 1.79, O68 1.80, Re58 2.54, Re54 2.80, Re53 2.81", "F69": "Re60 2.19, Re57 2.22, Re56 2.23"}, "bader_charges_e": {"Re56": 0.14, "Re60": 0.3, "Re65": 1.92, "F69": -0.69}, "work_function_eV": 5.52, "d_band_centres_from_the_fermi_level_eV": {"Re56": -0.81, "Re60": -0.96, "Re65": -1.31}, "dipole_e_Å": -0.12}, {"state": "the path's start", "is": "a minimum", "energy_eV": 0.14, "lengths_Å": {"Re65–F69": 4.21, "Re56–F69": 2.24, "Re60–F69": 2.18}, "other_bonds_since_the_reactants": "Re58–O66 formed"}, {"state": "the saddle", "is": "a saddle", "energy_eV": 0.56, "lengths_Å": {"Re65–F69": 3.64, "Re56–F69": 3.11, "Re60–F69": 2.83}, "angles_deg": {"Re56–F69–Re65": 87, "Re60–F69–Re65": 136}, "imaginary_wavenumber_per_cm": 111, "bonded_neighbours_Å": {"Re56": "9 Re at 2.60 to 2.77", "Re60": "F70 2.19, 9 Re at 2.61 to 2.87", "Re65": "O67 1.79, O66 1.79, O68 1.80, Re58 2.57, Re53 2.58, Re54 2.59", "F69": "Re57 2.00"}, "bader_charges_e": {"Re56": 0.02, "Re60": 0.2, "Re65": 1.74, "F69": -0.68}, "work_function_eV": 5.22, "dipole_e_Å": 0.05, "other_bonds_since_the_reactants": "Re58–O66 formed"}, {"state": "intermediate 1", "is": "a minimum", "energy_eV": 0.52, "lengths_Å": {"Re65–F69": 3.15, "Re56–F69": 3.44, "Re60–F69": 3.39}, "other_bonds_since_the_reactants": "Re58–O66 formed"}, {"state": "the path's end", "is": "no minimum, but the point to which the atoms were dragged", "energy_eV": 3.62, "lengths_Å": {"Re65–F69": 1.85, "Re56–F69": 5.65, "Re60–F69": 5.85}, "other_bonds_since_the_reactants": "Re53–Re65, Re53–O67, Re54–Re65, Re54–O68, Re57–F69 and Re58–Re65 parted"}, {"state": "the surface after the step", "is": "a minimum", "bonded_neighbours_Å": {"Re56": "9 Re at 2.61 to 2.78", "Re60": "F70 2.21, 9 Re at 2.62 to 2.88"}, "bader_charges_e": {"Re56": -0.06, "Re60": 0.11}, "work_function_eV": 4.97, "dipole_e_Å": 0.21}, {"state": "the leaving gas", "is": "a molecule of ReO₃F", "lengths_Å": {"Re65–F69": 1.84}, "bonded_neighbours_Å": {"Re65": "O68 1.69, O67 1.69, O66 1.69, F69 1.84", "F69": "Re65 1.84"}, "bader_charges_e": {"Re65": 2.93, "F69": -0.59}, "homo_lumo_gap_eV": {"r²SCAN+rVV10": 4.9}}]}, "structures": {"about": "Positions in Å of the reacting groups and the atoms that hold them, with the vacuum along +z. The minima and saddles are r²SCAN+rVV10's. The slab is periodic in its plane, so two bonded atoms may be printed a cell apart.", "the path's start": "Re53 4.12 0.76 12.72; Re54 2.73 3.19 12.73; Re56 5.46 -1.59 12.61; Re57 6.90 0.82 12.56; Re58 5.55 3.19 12.73; Re60 8.31 -1.55 12.70; Re65 4.15 2.38 14.73; O66 5.68 3.29 14.91; O67 4.13 0.59 14.90; O68 2.59 3.26 14.88; F69 6.87 -0.77 14.15", "the saddle": "Re53 4.12 0.75 12.71; Re54 2.73 3.19 12.74; Re56 5.49 -1.58 12.57; Re57 6.92 0.78 12.64; Re58 5.54 3.19 12.72; Re60 8.26 -1.53 12.63; Re65 4.16 2.35 14.72; O66 5.70 3.26 14.89; O67 4.10 0.57 14.88; O68 2.62 3.26 14.88; F69 7.10 0.21 14.54", "the surface after the step": "Re53 -1.36 10.33 12.59; Re54 2.78 3.16 12.61; Re56 0.00 7.98 12.61; Re57 1.36 10.33 12.59; Re58 0.00 12.70 12.58; Re60 2.76 8.01 12.63"}, "notes_on_the_results": {"doubts": ["The program warned of the electronic state or energy of the path's end (density in vacuum)."]}, "run_times": ["search for an adatom's site with the learned potential PET-MAD and D3(BJ), 2 runs (72 atoms): 868 to 938 s each on 16 vCPUs (AMD EPYC, Intel Xeon).", "r²SCAN+rVV10 relaxation, with the learned potential PET-MAD choosing the steps, 10 runs (67 to 72 atoms): 132 to 885 s each on 16 vCPUs (AMD EPYC, AMD EPYC 9755, Intel Xeon).", "r²SCAN+rVV10 single point, with a search for lower electronic states, 14 runs (67 to 72 atoms): 476 to 1,885 s each on 16 vCPUs (AMD EPYC, Intel Xeon).", "r²SCAN+rVV10 relaxations of a molecule in the DFT code, from several shapes and spins (5 atoms): 506 s on 8 vCPUs (Intel Xeon).", "starts for a second search with the learned potential PET-MAD and D3(BJ), 2 runs (72 atoms): 328 to 381 s each on 8 vCPUs (AMD EPYC).", "searches for saddles and their ends with a learned potential, and not DFT, 2 runs (72 atoms): 28 to 41 s each on one shared H100.", "single points on a second search's paths with the learned potential PET-MAD and D3(BJ), 2 runs (72 atoms): 74 to 78 s each on 4 vCPUs (AMD EPYC).", "search for the step's paths with the learned potential PET-MAD and D3(BJ), 2 runs (72 atoms): 3,064 to 4,463 s each on 16 vCPUs (AMD EPYC, Intel Xeon).", "r²SCAN+rVV10 search for saddles and their ends in the DFT code, with the learned potential PET-MAD choosing the steps (72 atoms): 5,179 s on 16 vCPUs (AMD EPYC).", "relaxations with the learned potential PET-MAD and D3(BJ) (67 atoms): 206 s on 8 vCPUs (Intel Xeon).", "r²SCAN+rVV10 relaxation of a molecule in the DFT code, with the learned potential PET-MAD choosing the steps, 2 runs (5 atoms): 35 to 65 s each on 8 vCPUs (Intel Xeon).", "r²SCAN+rVV10 single point of a molecule in the DFT code, with a search for lower electronic states, 2 runs (5 atoms): 48 to 58 s each on 8 vCPUs (Intel Xeon).", "rev-vdW-DF2 single point of a molecule in the DFT code, with a search for lower electronic states (5 atoms): 48 s on 8 vCPUs (Intel Xeon).", "RPBE single point of a molecule in the DFT code, with a search for lower electronic states (5 atoms): 27 s on 8 vCPUs (Intel Xeon).", "rev-vdW-DF2 single point, with a search for lower electronic states, 2 runs (72 atoms): 393 to 672 s each on 16 vCPUs (Intel Xeon).", "RPBE single point, with a search for lower electronic states, 2 runs (72 atoms): 398 to 592 s each on 16 vCPUs (AMD EPYC, Intel Xeon).", "rev-vdW-DF2 single points on 2 structures in the DFT code, with a search for lower electronic states (72 atoms): 1,299 s on 16 vCPUs (Intel Xeon).", "RPBE single points on 2 structures in the DFT code, with a search for lower electronic states (72 atoms): 1,056 s on 16 vCPUs (Intel Xeon).", "r²SCAN+rVV10 force constants by finite differences in the DFT code, 3 runs (67 to 72 atoms): 1,018 to 5,899 s each on 16 vCPUs (Intel Xeon).", "r²SCAN+rVV10 force constants by finite differences in the DFT code (5 atoms): 272 s on 8 vCPUs (Intel Xeon)."]}